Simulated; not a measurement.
{"material": "amorphous Ba₀.₆La₀.₄O₁.₂ on InGaAs₂", "family": "amorphous insulators on silicon, germanium and other cubic channels", "design": {"channel": "InGaAs2", "host": "Ba", "guest": "La", "share": 0.4, "nitrogen": 0}, "what": "one cell of amorphous Ba₀.₆La₀.₄O₁.₂", "formula": "Ba24La16O48", "method": "Quenched from the melt with the learned potential PET-MAD, which also gave the vibrations, and relaxed with its cell in r²SCAN (our DFT code). The gap with vibrations is from one snapshot, so its difference from the gap at rest is noisy. A gap is at Γ. It passes over one filled level for every 20 anions, and up to as many empty ones that are spread over fewer than ten atoms. The optical permittivity is from r²SCAN in VASP.", "check_against_measurements": {"summary": "This method failed its check, against internal photoemission from one group on 12 channels and photoemission from seven groups on silicon. Between channels, a change in the insulator's conduction edge over the channel's valence edge was 0.68 eV off (root mean square), where 0.5 was allowed and predicting no change gives 0.70. A change of insulator was 0.69 eV off for electrons, against 0.64, and 0.87 for holes, against 0.92. Without silica, both were about twice as far off as predicting no change. Against internal photoemission, the conduction edges of insulators other than silica lay 0.5 eV too low on silicon, on average, and 0.5 eV too high on germanium. Barriers for holes were 0.7 eV too high on average, and Al₂O₃'s and HfO₂'s on silicon 0.9 to 2.3 eV too high. Nine of the alloy channels weren't compared, SiGe among them. The channel's gap, which the barrier for electrons subtracts, is unchecked, as are the density, the permittivity and the bonds.", "properties": {}}, "caveats": ["By our own rule, a cell is partly crystallised if its cations' strongest Bragg peak is over half a perfect crystal's. Glassy ones have 0.15 to 0.4 of it, and some lie between.", "The hybrid's gaps of these glasses can miss those of real films by about 2 eV either way. Silica's is 9.9 eV against a measured 8.9 (Afanas'ev and Stesmans, 2000)."], "quench_ps": 13.8, "partly_crystallised": false, "density_g_cm3": 5.295, "optical_permittivity_zz": 3.665, "gap_ev": {"r2scan": 2.416, "hse06": 3.314, "dielectric_dependent_pbe0": 4.228, "dielectric_dependent_pbe0_with_vibrations": 3.91}, "cations": {"Ba": {"anions_around": 5.208, "median_bond_angstrom": 2.684}, "La": {"anions_around": 5.375, "median_bond_angstrom": 2.4}}, "largest_force_left_ev_angstrom": 0.044, "structure_from_learned_potential": {"lattice_angstrom": [[12.557, 0.0, 0.0], [0.0, 12.557, 0.0], [0.0, 0.0, 12.557]], "sites_fractional": [["O", 0.7309, 0.226, 0.2731], ["O", 0.1522, 0.7504, 0.9437], ["O", 0.7053, 0.7008, 0.9662], ["Ba", 0.3336, 0.5823, 0.2689], ["O", 0.9362, 0.6404, 0.1636], ["Ba", 0.6181, 0.6065, 0.7958], ["O", 0.2878, 0.178, 0.4616], ["O", 0.7029, 0.2368, 0.0209], ["La", 0.0667, 0.7045, 0.7784], ["Ba", 0.8655, 0.1999, 0.108], ["O", 0.4545, 0.02, 0.0534], ["La", 0.3796, 0.3905, 0.0689], ["O", 0.1632, 0.0836, 0.1463], ["Ba", 0.2446, 0.8404, 0.1448], ["O", 0.0286, 0.1233, 0.4673], ["Ba", 0.9735, 0.1122, 0.6663], ["La", 0.137, 0.2624, 0.139], ["O", 0.8842, 0.0468, 0.2752], ["Ba", 0.7986, 0.8252, 0.8178], ["Ba", 0.5811, 0.0532, 0.6166], ["O", 0.8858, 0.2864, 0.7215], ["O", 0.0089, 0.3161, 0.9991], ["O", 0.4921, 0.1309, 0.3135], ["O", 0.141, 0.1104, 0.8104], ["O", 0.1247, 0.4963, 0.8375], ["La", 0.6624, 0.3781, 0.3299], ["O", 0.4777, 0.2521, 0.9743], ["Ba", 0.6728, 0.0278, 0.3468], ["O", 0.7609, 0.1437, 0.5366], ["O", 0.1628, 0.6696, 0.2388], ["O", 0.8523, 0.984, 0.9631], ["Ba", 0.3317, 0.1136, 0.9344], ["O", 0.8165, 0.3889, 0.4531], ["Ba", 0.0992, 0.5804, 0.0472], ["La", 0.4785, 0.5271, 0.5407], ["La", 0.8366, 0.9285, 0.1366], ["O", 0.4308, 0.5071, 0.7142], ["O", 0.9922, 0.8709, 0.77], ["La", 0.2598, 0.1369, 0.6473], ["La", 0.7626, 0.6561, 0.129], ["O", 0.2953, 0.5526, 0.0678], ["La", 0.494, 0.3402, 0.8049], ["Ba", 0.6524, 0.4174, 0.0274], ["La", 0.4016, 0.2917, 0.369], ["O", 0.3359, 0.2588, 0.757], ["O", 0.3994, 0.6844, 0.4715], ["La", 0.5535, 0.1616, 0.1353], ["Ba", 0.9363, 0.4778, 0.2999], ["Ba", 0.1361, 0.3075, 0.4443], ["O", 0.2435, 0.2883, 0.9891], ["Ba", 0.8909, 0.4403, 0.8424], ["Ba", 0.3234, 0.6112, 0.8771], ["Ba", 0.0599, 0.9582, 0.9349], ["O", 0.6108, 0.209, 0.7392], ["O", 0.1316, 0.2809, 0.6453], ["Ba", 0.6704, 0.0824, 0.8977], ["O", 0.8911, 0.6283, 0.7499], ["Ba", 0.3661, 0.988, 0.3983], ["Ba", 0.8305, 0.5905, 0.5631], ["La", 0.7293, 0.3067, 0.6333], ["La", 0.1257, 0.2995, 0.8475], ["Ba", 0.5699, 0.7444, 0.3704], ["Ba", 0.235, 0.4619, 0.6562], ["Ba", 0.2043, 0.7187, 0.4882], ["O", 0.7445, 0.4922, 0.2078], ["O", 0.5541, 0.3641, 0.4809], ["O", 0.2164, 0.6758, 0.6795], ["Ba", 0.5492, 0.8554, 0.0822], ["O", 0.6729, 0.0174, 0.134], ["La", 0.8733, 0.2013, 0.4007], ["O", 0.4865, 0.4863, 0.9352], ["O", 0.3177, 0.4461, 0.4597], ["O", 0.0174, 0.8917, 0.1672], ["O", 0.1654, 0.8826, 0.3556], ["Ba", 0.4648, 0.8161, 0.6357], ["O", 0.3697, 0.9916, 0.6113], ["O", 0.4237, 0.7777, 0.2177], ["O", 0.6916, 0.432, 0.7795], ["O", 0.621, 0.9126, 0.7538], ["La", 0.0718, 0.0287, 0.3004], ["O", 0.0033, 0.2847, 0.2761], ["O", 0.5488, 0.9094, 0.4615], ["La", 0.0159, 0.7504, 0.2937], ["O", 0.2741, 0.344, 0.2339], ["O", 0.5185, 0.3601, 0.2022], ["O", 0.9842, 0.6347, 0.4329], ["O", 0.725, 0.8014, 0.2303], ["O", 0.6254, 0.6382, 0.5785]]}, "structure_after_r2scan": {"lattice_angstrom": [[12.96, 0.261, -0.136], [0.261, 12.653, -0.289], [-0.136, -0.289, 12.036]], "sites_fractional": [["O", 0.743, 0.2277, 0.2794], ["O", 0.1584, 0.7492, 0.9447], ["O", 0.6967, 0.7306, 0.9644], ["Ba", 0.2803, 0.5523, 0.3133], ["O", 0.9221, 0.639, 0.1231], ["Ba", 0.607, 0.6081, 0.812], ["O", 0.3004, 0.1663, 0.4537], ["O", 0.704, 0.2386, 0.0276], ["La", 0.0617, 0.7045, 0.7817], ["Ba", 0.8715, 0.1942, 0.1], ["O", 0.4923, 0.0429, 0.0103], ["La", 0.3783, 0.404, 0.0765], ["O", 0.146, 0.0834, 0.1314], ["Ba", 0.2391, 0.784, 0.1479], ["O", 0.0433, 0.1057, 0.472], ["Ba", 0.9703, 0.0663, 0.6677], ["La", 0.1374, 0.266, 0.1368], ["O", 0.8945, 0.039, 0.273], ["Ba", 0.8034, 0.8346, 0.8054], ["Ba", 0.5616, 0.0961, 0.6012], ["O", 0.9178, 0.2865, 0.7599], ["O", 0.0042, 0.35, 0.0269], ["O", 0.5128, 0.1275, 0.3199], ["O", 0.1423, 0.1109, 0.8052], ["O", 0.0917, 0.502, 0.8285], ["La", 0.668, 0.3789, 0.3419], ["O", 0.4752, 0.2725, 0.9748], ["Ba", 0.6903, 0.0123, 0.3516], ["O", 0.7899, 0.142, 0.5543], ["O", 0.0974, 0.5812, 0.271], ["O", 0.865, 0.9928, 0.9595], ["Ba", 0.3371, 0.1298, 0.9304], ["O", 0.816, 0.3814, 0.4735], ["Ba", 0.0977, 0.5459, 0.0449], ["La", 0.4704, 0.5294, 0.5469], ["La", 0.8401, 0.9201, 0.1257], ["O", 0.4179, 0.5002, 0.7212], ["O", 0.9945, 0.8762, 0.7553], ["La", 0.2614, 0.1197, 0.6384], ["La", 0.7537, 0.6613, 0.1318], ["O", 0.2884, 0.5766, 0.0909], ["La", 0.4935, 0.3355, 0.7992], ["Ba", 0.6493, 0.4175, 0.0263], ["La", 0.4103, 0.2863, 0.3725], ["O", 0.4014, 0.1872, 0.7328], ["O", 0.3946, 0.6749, 0.4548], ["La", 0.5712, 0.1704, 0.136], ["Ba", 0.9255, 0.4706, 0.2792], ["Ba", 0.145, 0.29, 0.4445], ["O", 0.2364, 0.3142, 0.9828], ["Ba", 0.8902, 0.4827, 0.87], ["Ba", 0.3255, 0.6278, 0.8874], ["Ba", 0.0704, 0.9585, 0.9475], ["O", 0.6303, 0.2255, 0.741], ["O", 0.1629, 0.2873, 0.6558], ["Ba", 0.6673, 0.0804, 0.8894], ["O", 0.884, 0.6461, 0.7515], ["Ba", 0.3846, 0.986, 0.3644], ["Ba", 0.805, 0.5917, 0.5603], ["La", 0.7653, 0.3051, 0.6608], ["La", 0.092, 0.2957, 0.8327], ["Ba", 0.5472, 0.7355, 0.34], ["Ba", 0.2257, 0.4755, 0.6576], ["Ba", 0.2418, 0.796, 0.5318], ["O", 0.7236, 0.5028, 0.2142], ["O", 0.5487, 0.3676, 0.4833], ["O", 0.2092, 0.676, 0.6871], ["Ba", 0.5567, 0.8737, 0.0708], ["O", 0.6861, 0.0212, 0.1335], ["La", 0.885, 0.1964, 0.4043], ["O", 0.4822, 0.4998, 0.9483], ["O", 0.3186, 0.4326, 0.4723], ["O", 0.017, 0.8775, 0.1557], ["O", 0.1504, 0.8426, 0.346], ["Ba", 0.513, 0.8316, 0.6267], ["O", 0.3457, 0.9565, 0.5854], ["O", 0.4213, 0.8263, 0.2081], ["O", 0.7047, 0.4437, 0.7994], ["O", 0.64, 0.9446, 0.7255], ["La", 0.0739, 0.0088, 0.2889], ["O", 0.0075, 0.2742, 0.2821], ["O", 0.554, 0.906, 0.4475], ["La", 0.0018, 0.7317, 0.2919], ["O", 0.2758, 0.3425, 0.2366], ["O", 0.5143, 0.3556, 0.2163], ["O", 0.8959, 0.6467, 0.3965], ["O", 0.7185, 0.8125, 0.2299], ["O", 0.6091, 0.6422, 0.5966]]}, "run_times": ["r²SCAN and HSE06 on the channel's crystal in our DFT code (8 atoms): 279 s on 16 vCPUs (AMD EPYC).", "melt, quench and vibrations of the glass with PET-MAD, 6 runs (88 atoms): 822 to 1,468 s each on 4 vCPUs (AMD EPYC, Intel Xeon).", "r²SCAN relaxation of the glass in our DFT code, 6 runs (88 atoms): 167 to 626 s each on 16 vCPUs (AMD EPYC, Intel Xeon).", "levels of the glass in our DFT code, once with HSE06 and twice with dielectric-dependent PBE0, 6 runs (88 atoms): 311 to 459 s each on 16 vCPUs (AMD EPYC, Intel Xeon).", "melt and quench of the insulator on the channel with PET-MAD, 10 runs (221 atoms): 669 to 2,112 s each on 16 vCPUs (AMD EPYC, Intel Xeon).", "r²SCAN relaxation of the stack in our DFT code, 10 runs (221 atoms): 348 to 689 s each on 16 vCPUs (AMD EPYC, Intel Xeon)."]}